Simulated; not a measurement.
{"formula": "Ta5Mo3", "space_group": "P2/m", "property": "plasma frequency and Fermi velocity", "method": {"name": "r²SCAN", "program": "The DFT code and BoltzTraP2 26.3.1", "known_error": "In our tests on 28 metals, its plasma frequencies missed the measured ones by 13% in the median and were mostly too high, most of all in the magnets Fe and FeSn, at 1.7 and 2.6 times the measured."}, "notes": ["BoltzTraP2 interpolated the bands from 8463 irreducible k-points. The sums over the Fermi surface are at 300 K, without spin–orbit coupling. The plasma frequency is Drude's, unscreened. All electrons are taken to have one mean free path λ, which isn't calculated. Correlations that make electrons heavier are left out."], "structure": {"cell": {"a": 5.413, "b": 4.535, "c": 5.622, "beta": 99.91}, "sites": [["Ta", "1a", 0, 0, 0], ["Ta", "2m", 0.4819, 0, 0.7466], ["Ta", "2n", 0.2385, 0.5, 0.3764], ["Mo", "1c", 0, 0, 0.5], ["Mo", "2n", 0.2581, 0.5, 0.8814]], "relaxed_in": "r²SCAN", "starting_structure": "a calculated one from the Alexandria database"}, "values": {"plasma_frequency_eV": 5.73, "rms_fermi_velocity_1e5_m_per_s": 5.23, "resistivity_times_mean_free_path_1e-16_ohm_m2": 8.69, "lowest_plasma_frequency_eV": 5.18, "highest_plasma_frequency_eV": 6.04, "resistivity_times_mean_free_path_along_best_axis_1e-16_ohm_m2": 8.04, "resistivity_times_mean_free_path_along_worst_axis_1e-16_ohm_m2": 10.2}, "ground_state": {"method": "r²SCAN", "program": "dft", "energy_above_hull_meV_per_atom": 5, "magnetic_order": "none"}, "notes_on_the_results": {"notes": ["The plasma frequency is 6.04 eV at 6° from the normal to the ab plane, 5.92 along b and 5.18 at 6° from a, with a root mean square of 5.73. On their own k-mesh, these sums have 0.78 states per eV and atom at the Fermi level.", "The resistivity times λ is 8.04 × 10⁻¹⁶ Ω m² at 10° from the normal to the ab plane, 8.14 along b and 10.2 at 10° from a, with a harmonic mean of 8.69.", "The remaining notes are on the crystal's structure and ground state.", "Another structure of this formula, one from OQMD in space group P4/mmm, lies 5 meV per atom below the crystal."]}, "run_times": {"this_property": ["r²SCAN single point with band energies, 15 runs (8 atoms, 336 k-points): from 11 s (bands at 162 k-points) to 27 s (bands at 1,411 k-points) on 16 vCPUs (AMD EPYC), summing to 4.8 min.", "BoltzTraP2, band interpolation and Boltzmann transport, 4 runs (8 atoms, 7 bands): from 8 s (162 irreducible k-points) to 71 s (2,992 irreducible k-points) on 4 vCPUs (AMD EPYC), summing to 1.7 min.", "BoltzTraP2, band interpolation and Boltzmann transport (8 atoms, 7 bands, 8,463 irreducible k-points): 4.8 min on 32 vCPUs (AMD EPYC).", "Together these used 3.9 vCPU-hours."]}}